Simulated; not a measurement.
{"formula": "VN", "space_group": "Fm-3m", "property": "relaxed structure and ground state", "method": {"name": "optB86b-vdW", "program": "VASP 6.6.1", "in_general": "The crystal is relaxed with density functional theory in VASP, a plane-wave PAW code, using optB86b-vdW, a nonlocal van der Waals functional, with spin. DFT starts from a learned potential's guess (PET-MAD or PET-OMat) where that lies near the starting structure, and from the starting structure too where the guess goes far. A few collinear magnetic orders are tried wherever a moment survives, and the relaxation keeps the starting symmetry unless such an order lowers it. All this is at 0 K, for perfectly ordered crystals, without zero-point energy, spin–orbit coupling or a Hubbard U. VASP gives the energies, forces and stresses, and our own optimiser moves the atoms and the cell, with the stress corrected for the finite cutoff."}, "values": {"volume_Å3_per_atom": 8.6, "density_g_per_cm3": 6.27, "formation_energy_eV_per_atom": -1.193, "band_gap_eV": 0.0, "magnetic_order": "none"}, "structure": {"cell": {"a": 4.097}, "sites": [["V", "4a", 0, 0, 0], ["N", "4b", 0.5, 0.5, 0.5]], "relaxed_in": "optB86b-vdW", "starting_structure": "a measured one from the Crystallography Open Database", "before_relaxation": {"space_group": "Fm-3m", "cell": {"a": 4.133}, "sites": [["V", "4a", 0, 0, 0], ["N", "4b", 0.5, 0.5, 0.5]]}}, "measured": ["Measured at an unlisted temperature: a = 4.133 Å (Sharygin et al., Minerals, 2020; COD 1557477). The relaxed volume is 2.6% smaller."], "notes_on_the_results": {"notes": ["Relaxed VN: space group Fm-3m, 2 atoms in the primitive cell, 8.60 Å³ per atom, 6.27 g/cm³", "Neighbours: V has 6 N at 2.05 Å and 12 V at 2.90 Å [VN₆ octahedron]. N has 6 V at 2.05 Å.", "Formation energy: −1.193 eV per atom, from bcc V (space group Im-3m) and N₂ molecules.", "Magnetism: no moments. No lower state came from starting with parallel or opposed spins.", "Band gap (optB86b-vdW): none, so it is a metal. The density of states at the Fermi level, averaged over about 0.1 eV, is 0.85 per eV per atom."]}, "run_times": {"this_calculation": ["VASP, optB86b-vdW single point, 8 runs (light settings): from 14 s (2 atoms, 14×14×14 k-mesh) to 51 s (4 atoms, 1,372 k-points, spin-polarised) on 16 vCPUs, summing to 3.3 min.", "The learned potential PET-OMat, finite-difference Hessian to precondition DFT's relaxation, 2 runs (2 atoms): 7 to 10 s each on 4 vCPUs (AMD EPYC).", "VASP, optB86b-vdW relaxation, 2 runs (2 atoms, 3 steps): 32 s (14×14×14 k-mesh) and 39 s (18×18×18 k-mesh) on 16 vCPUs.", "VASP, optB86b-vdW single point with band energies (2 atoms, 14×14×14 k-mesh, bands at 199 k-points): 28 s on 16 vCPUs (AMD EPYC).", "Together these used 81 vCPU-minutes."]}}